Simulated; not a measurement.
{"material": "amorphous Hf₅₂Mg₄₈ oxide", "family": "amorphous high-κ oxides", "design": {"base": "Hf", "second": "Mg", "second_percent": 48, "third": null, "third_percent": 0, "fourth": null, "fourth_percent": 0, "nitrogen": 0}, "nominal_atomic_percent": {"Hf": 20.63, "Mg": 19.05, "O": 60.32}, "method": "The learned potential PET-MAD-S 1.6 cooled 6 melts of about 100 atoms (starting temperature 3900 to 4400 K) at 88 to 290 K/ps, with its pressure corrected to DFT's, to 45% of their starting temperature, and then to 300 K in a few ps. r²SCAN+rVV10 then relaxed each glass's atoms and volume at 0 K. Springs kept the hot anions from pairing. So fast a quench leaves more disorder than a real glass has, and the composition may really crystallise or unmix. VASP then calculated the cells in r²SCAN+rVV10 at one k-point, without spin. A cell counts as relaxed if no force is over 0.15 eV/Å. A learned potential proposes how the ions follow a strain or a field, and directions in which it slides are pinned. That can leave one cell's modulus a fifth too high. The moduli are Voigt's averages, an upper bound. Neighbours are counted within 1.32 times the cation's usual distance to its three nearest anions, and their means are over the cations. The mean bond length averages each kind of bond's median. The formation energy is from the elements' crystals and molecules, whose runs had their own cutoff and k-meshes, with no correction. The electrons' responses are plain r²SCAN's. The spectrum is of independent electrons on a finer mesh, with the empty bands raised by HSE06's shift. Tauc's line is fitted where α is 30,000 to 200,000 per cm, and no gap is given where it ends well below the cells' lowest transitions. The index is at 633 nm, from ε∞ in a finite field, with that spectrum's dispersion.", "check_against_measurements": {"summary": "Against measurements on dense films and bulk glasses of oxides and oxynitrides, this method's mean error, and its root-mean-square error in a change, were: density 1% low and 5% (45 cases); Young's modulus 18% low and 21% (29 cases); index 1% high and 3% (34 cases); dielectric constant κ 3% low and 37% (76 cases); Tauc gap 13% low and 23% (31 cases, and 1 with no value). Over amorphous materials of all sorts, they were 1% high and 2% for 50 bond lengths, and 1% high and 13% for 53 coordination numbers. No formation energy or thermal conductivity was compared.", "properties": {"density": {"bar": "met", "least_change_taken_as_resolved": "12%"}, "Young's modulus": {"bar": "missed, with an error in a change of 21% (23% among films), against a bar of 11% and 64% for predicting no change", "least_change_taken_as_resolved": "26%"}, "refractive index": {"bar": "missed, with an error in a change of 4.1% among films, against a bar of 3.5% and 19% for predicting no change", "least_change_taken_as_resolved": "7%"}, "dielectric constant κ": {"bar": "missed, with an error in a change of 37% (45% among films), against a bar of 15% and 90% for predicting no change", "least_change_taken_as_resolved": "57%"}, "Tauc gap": {"bar": "missed, with an error in a change of 23%, against a bar of 9% and 39% for predicting no change", "least_change_taken_as_resolved": "26%"}, "mean bond length": {"bar": "missed, with an error in a change of 2.7% among films, against a bar of 2% and 22% for predicting no change", "least_change_taken_as_resolved": "4%"}, "mean coordination number": {"bar": "missed, with an error in a change of 13% (15% among films), against a bar of 10% and 69% for predicting no change", "least_change_taken_as_resolved": "17%"}}}, "density_g_per_cm3": {"mean": 7.199, "standard_error": 0.054, "cells": 6}, "youngs_modulus_gpa": {"mean": 143.669, "standard_error": 8.56, "cells": 6}, "refractive_index": {"mean": 1.939, "standard_error": 0.006, "cells": 4}, "static_dielectric_constant": {"mean": 16.095, "standard_error": 0.622, "cells": 4}, "tauc_gap_ev": {"mean": 5.51, "standard_error": 0.041, "cells": 4}, "mean_coordination": {"mean": 5.681, "standard_error": 0.049, "cells": 6}, "mean_bond_length_angstrom": {"mean": 2.075, "standard_error": 0.004, "cells": 6}, "formation_energy_ev_per_atom": {"mean": -3.411, "standard_error": 0.007, "cells": 6}, "reuss_lower_bound_on_youngs_modulus_gpa": 117.227, "neighbours": {"Hf": {"O": {"number": 6.145, "median_distance_angstrom": 2.099}}, "Mg": {"O": {"number": 5.175, "median_distance_angstrom": 2.044}}, "O": {"Hf": {"number": 2.105, "median_distance_angstrom": 2.099}, "Mg": {"number": 1.63, "median_distance_angstrom": 2.044}}}, "spectrum": {"note": "Near and below the gap it includes the defect states that so fast a quench leaves.", "photon_energy_ev": [4.5, 5.0, 5.5, 6.0, 6.5, 7.0, 7.5, 8.0, 8.5], "epsilon_2": [0.0, 0.001, 0.048, 0.266, 0.895, 2.013, 3.166, 4.197, 4.675]}, "notes_on_the_results": {"remarks": ["2 of the 6 melts showed Bragg peaks at first, and ended amorphous only when cooled again, faster.", "HSE06's highest filled and lowest empty levels at Γ, which may be a defect's, lie 5.49, 5.39, 4.64, 5.29 eV apart in the cells. It puts the six levels on each side of the gap 1.10 eV further apart, on average, than r²SCAN does.", "Tauc's line is fitted to the cells' mean r²SCAN spectrum of independent electrons, raised by that much, where α is 30,000 to 200,000 cm⁻¹. α first reaches 10,000 cm⁻¹ at 5.65 eV and 100,000 cm⁻¹ at 6.45 eV.", "The cells' own indices are 1.957, 1.932, 1.937, 1.929, and those cells' mean density is 7.158 g/cm³."]}, "run_times": ["melt and quench on the learned potential PET-MAD-S 1.6 (with VASP's single points, to correct its pressure), 6 runs (98 to 101 atoms): 4,007 to 8,327 s each on 4 vCPUs (AMD EPYC, Intel Xeon).", "r²SCAN+rVV10 relaxation in VASP, 6 runs (98 to 101 atoms): 241 to 572 s each on 16 vCPUs (AMD EPYC, Intel Xeon).", "r²SCAN response to a field in VASP, 4 runs (98 to 101 atoms): 977 to 1,657 s each on 16 vCPUs (AMD EPYC).", "r²SCAN+rVV10 force constants in VASP, 4 runs (98 to 101 atoms): 519 to 1,097 s each on 16 vCPUs (AMD EPYC, Intel Xeon).", "r²SCAN+rVV10 elastic constants in VASP, 6 runs (98 to 101 atoms): 598 to 2,089 s each on 16 vCPUs (AMD EPYC, Intel Xeon).", "HSE06 levels in VASP, 4 runs (98 to 101 atoms): 117 to 232 s each on 16 vCPUs (AMD EPYC, Intel Xeon).", "r²SCAN optical spectrum in VASP, 4 runs (98 to 101 atoms): 439 to 1,032 s each on 16 vCPUs (AMD EPYC)."]}